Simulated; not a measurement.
{"formula": "RbAuBr2Cl2", "space_group": "C2/c", "property": "relaxed structure and formation energy", "method": {"name": "r²SCAN+rVV10", "program": "dft"}, "notes": ["A learned potential took the relaxation's first steps, and DFT finished it. No distortion of lower symmetry was looked for, except any that an order of spins or orbitals brings, so the crystal may be unstable against one.", "The values with spin–orbit coupling rest on a further run, with no atom moved. All the others leave it out.", "The hull is built from a list of measured and predicted phases of these elements, in the same method. Most of those were relaxed by a learned potential and then loosely by DFT, which in a few left the potential's cell as it was.", "In our tests the cohesive energies of 22 transition metals missed by 0.4 eV per atom on average, and a compound carries its elements' errors in proportion.", "The formation energy is relative to bcc Rb, fcc Au, solid Br₂ and Cl₂ molecules.", "Our list of phases has no other structure of this formula, so none was compared.", "In our tests on compounds of Rh, Ir, Pd, Pt or Au with oxygen or a halogen, the gap in r²SCAN+rVV10 was typically 30 to 50% narrower than HSE06's, which may itself be too wide."], "values": {"formation_energy_eV_per_atom": -1.031, "energy_above_hull_meV_per_atom": 0, "cohesive_energy_eV_per_atom": 2.74, "band_gap_eV": 1.65, "gap_is_direct": false, "least_direct_gap_eV": 1.71, "density_g_per_cm3": 4.77, "volume_Å3_per_atom": 29.77, "magnetic_order": "none", "formation_energy_with_spin_orbit_eV_per_atom": -1.037, "band_gap_with_spin_orbit_eV": 1.6, "least_direct_gap_with_spin_orbit_eV": 1.68, "dimensions_of_bonding": 3, "is_polar": false, "nearest_neighbours_Å": {"Au–Cl": 2.3, "Au–Br": 2.46, "Rb–Cl": 3.41}, "neighbours": {"Rb": "6 Cl (2 at 3.41, 2 at 3.43 and 2 at 3.48 Å) and 4 Br (2 at 3.55 and 2 at 3.69 Å)", "Au": "2 Cl at 2.30 Å and 2 Br at 2.46 Å [AuCl₂Br₂ square]", "Br": "1 Au at 2.46 Å and 2 Rb at 3.55 and 3.69 Å", "Cl": "1 Au at 2.30 Å and 3 Rb (1 at 3.41, 1 at 3.43 and 1 at 3.48 Å)"}, "lowest_mixture_of_other_formulas": [{"formula": "RbAuBr3Cl", "space_group": "P2_1", "share_of_atoms": 0.667, "formation_energy_eV_per_atom": -0.944, "structure_is_from": "our own calculations"}, {"formula": "RbAuCl4", "space_group": "C2/c", "share_of_atoms": 0.333, "formation_energy_eV_per_atom": -1.184, "structure_is_from": "the Materials Project"}], "energy_above_that_mixture_meV_per_atom": -7}, "measured": ["Measured on RbAuCl2Br2 (phase not stated): density 4.51 g/cm³ (pycnometry)."], "structure": {"cell": {"a": 12.636, "b": 5.881, "c": 9.867, "beta": 103}, "sites": [["Rb", "4e", 0, 0.22, 0.25], ["Au", "4c", 0.25, 0.25, 0], ["Br", "8f", 0.23, 0.0715, 0.6517], ["Cl", "8f", 0.0639, 0.2735, 0.9317]], "relaxed_in": "r²SCAN+rVV10", "before_relaxation": {"source": "a calculated one, made by putting other elements into a structure from the Materials Project or the Crystallography Open Database and relaxing it with the learned potential PET-OMat", "space_group": "C2/c", "cell": {"a": 13.11, "b": 6.226, "c": 10.262, "beta": 103.65}, "sites": [["Rb", "4e", 0, 0.2222, 0.25], ["Au", "4c", 0.25, 0.25, 0], ["Br", "8f", 0.2328, 0.0507, 0.6516], ["Cl", "8f", 0.0688, 0.2726, 0.9341]]}}, "notes_on_the_results": {"notes": ["No moments survive from a start with parallel spins.", "The band gap is indirect, from a point near k = (0.33, 0.4, 0.33) to the zone-boundary point k = (1, 0, 0). The least direct gap lies at a point near k = (0.67, 0.4, −0.17). Here k is in the reciprocal axes of the conventional cell."], "on_the_method": {"known_error": "On compounds with a large volume per atom in our tests, it missed measured formation enthalpies by 0.06 eV per atom and volumes by 1.7% on average. Its competing phases and elements may have used any of our builds. Put on one zero, their energies agreed within 0.13 meV per atom in nine of ten, but about one magnetic run in fifty ended in another state."}}, "run_times": {"relaxation_and_ground_state": ["The learned potential PET-MAD, first guess at the structure, which DFT may not use (12 atoms): 11 s on 4 vCPUs (Intel Xeon).", "r²SCAN+rVV10 single point, 2 runs (12 atoms): 20 s (24 k-points) and 26 s (30 k-points, spin-polarised) on 4 vCPUs (Intel Xeon).", "r²SCAN+rVV10 single point (12 atoms, 120 k-points): 12 s on 16 vCPUs (Intel Xeon).", "r²SCAN+rVV10 relaxation (12 atoms, 30 k-points, 7 steps): 9 s on 16 vCPUs (Intel Xeon).", "r²SCAN+rVV10 single point with band energies, 2 runs (12 atoms, 30 k-points): 11 s (bands at 49 k-points) and 12 s (bands at 74 k-points) on 16 vCPUs (Intel Xeon).", "r²SCAN+rVV10+SOC single point with band energies (12 atoms, 24 k-points, bands at 14 k-points): 10 s on 16 vCPUs (Intel Xeon).", "Together these used 18 vCPU-minutes."]}}